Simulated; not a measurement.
{"subject": "InGaZnO₄ with Hf on 6.25% of the Zn sites (7.7×10²⁰ cm⁻³)", "series": ["Dopants on 6.25% of the Zn sites of InGaZnO₄ (7.7×10²⁰ cm⁻³)", "Hf on Zn in InGaZnO₄"], "host": {"name": "InGaZnO₄", "space_group": "R3m", "conventional_vectors_ang": {"a": [-1.655, 2.867, 0.0], "b": [3.311, 0.0, 0.0], "c": [0.0, 0.0, -25.765]}, "about": "Its lattice was relaxed beforehand in our DFT code, with r²SCAN. It's a crystal with its Ga and Zn in separate layers. Real IGZO has those mixed, and in transistors is mostly amorphous.", "conduction_edge_at": "Γ", "valence_edge_at": "0.33 of the way from Γ to Z"}, "cell": {"about": "One neutral dopant in a periodic cell with the undoped lattice, so the dopants form an ordered array, all of them substitutional, with no pairs, clusters or compensating defects. It doesn't show whether so much can be dissolved, or how much of it would be active in a real sample. In particular, one neutral dopant can't form a negative DX centre by taking another's electron.", "formula": "Zn15In16Ga16O64Hf", "nearest_dopants_apart_ang": 11.5, "vectors_ang": [[-6.621, 3.823, 8.588], [6.621, 3.823, 8.588], [0.0, 7.646, -8.588]]}, "structure": {"method": "r²SCAN in VASP 6.6.1 (our patched build), on a k-mesh of 3×3×3, through Γ, with our own optimiser. PBEsol first relaxed 6 starts with no symmetry in a cell of 63 atoms: the dopant on its site, with its neighbours moved out or in, with a bond broken in either of two ways, and shaken. r²SCAN then relaxed the lowest few there, each with the symmetry that it nearly had, and the best once more with no symmetry and a bond stretched. That search was repeated in a cell of 28 atoms, where free electrons cost more, and its best form, if new, was tried too. The lowest, and up to five others that might be lower at this concentration, were then relaxed in this cell. A form with less symmetry is taken only if it's lower by about 0.03 eV. In r²SCAN, a dopant whose valence differs from the replaced atom's began with a moment, and unless one is given lost it, or was lower without it. A hybrid's own relaxation, which wasn't run, might trap a carrier that this leaves free.", "known_error": "The search can miss a lower form for a dopant with two or more spare electrons. ", "site": "Zn site, beside 4 O", "point_group": "3m", "keeps_the_site's_symmetry": true, "dopant's_move_ang": 0.04, "bonds_ang": ["O 1.970", "O 1.970", "O 1.970", "O 1.971"], "the_replaced_atom's_bonds_ang": ["O 1.969", "O 1.993", "O 1.993", "O 1.993"], "atoms_near_the_dopant_ang": ["Hf 0.000 0.000 0.000", "O 1.660 -0.958 0.454", "O -1.660 -0.958 0.454", "O 0.000 1.916 0.454", "O 0.000 0.000 -1.972", "O 0.000 0.000 2.305", "Ga 1.682 -0.971 2.589", "Ga -1.682 -0.971 2.589", "Ga 0.000 1.942 2.589", "Zn 1.715 2.933 -0.060", "Zn -1.683 -2.952 -0.060", "Zn -1.715 2.933 -0.060", "Zn -3.398 0.019 -0.060", "Zn 1.683 -2.952 -0.060", "Zn 3.398 0.019 -0.060", "In 1.689 -0.975 -3.140", "In -1.689 -0.975 -3.140", "In 0.000 1.950 -3.140", "O 1.639 2.849 -2.014", "O -1.648 -2.844 -2.014", "O -1.639 2.849 -2.014", "O -3.286 -0.005 -2.014", "O 1.648 -2.844 -2.014", "O 3.286 -0.005 -2.014", "O 0.000 -3.822 0.513", "O 3.310 1.911 0.513", "O -3.310 1.911 0.513", "O -1.661 -2.843 2.432", "O 1.632 2.860 2.432", "O -3.293 -0.016 2.432", "O -1.632 2.860 2.432", "O 1.660 -2.843 2.432", "O 3.293 -0.016 2.432"]}, "lattice_strain": {"method": "r²SCAN in VASP 6.6.1 (our patched build): the doped cell's stress, less the undoped cell's and corrected for the plane waves' cutoff and the forces left on its atoms, over the host's stiffness. This is the strain that would free the cell, to first order, averaged over the dopant's orientations. It includes the free carriers' own effect. The bands below are at the undoped lattice, and the gap's further change is the undoped host's under this strain, in r²SCAN.", "known_error": "Against measured lattices, for 17 dopants in Si, Ge, diamond, GaAs, GaSb and two oxides, the median error in the strain over the dopants' density was 0.25 Å³, or 9%, with every sign right, which passed our check. In those oxides, Nb's in SrTiO₃ was 1% too large, and Sn's in In₂O₃ 37% too small. It has no layered host.", "mean_linear_strain_percent": 0.383, "by_axis_percent": {"across c": 0.296, "along c": 0.558}, "linear_strain_over_the_dopants'_density_ang3": 4.99, "gap's_further_change_eV": -0.049}, "bands": {"method": "Each method is a self-consistent run in VASP 6.6.1 (our patched build) on the structure above, with a Gaussian smearing of 0.08 eV and no spin–orbit coupling. Our own script unfolds its orbitals by projecting them on the host's Bloch states. A doped cell's band edge is where most of the weight of the host's edge state has gone, so the dopant's own states may lie in the gap beyond it. Where the dopant splits degenerate states, an edge or valley is the mean of those that fold onto one k-point of the cell. Changes are from the same cell with no dopant, and an edge's own shift is against the mean potential at the cores of the host's atoms beyond the dopant's neighbours. A share on an atom is that of the weight within all the atoms' spheres. Carriers count as free where over half of their orbital (or 35%, if that gives a whole number of them) lies on the host's few states nearest the edge, or nearly all on its nearest dozen, and the edge itself holds some. Two filled orbitals that share one such state evenly count as one. The plane waves reach 430 eV, with the PAW files Ga_d_GW, Hf_pv, In_d_GW, O_GW and Zn_GW. The undoped host's Fermi surface for that many carriers comes from fine k-meshes of its primitive cell, in the same method, at 0 K, and gives the rigid bands' values. The unfolded band's shift and slope at one pair of k-points then give the values with the dopant, and those with the same carriers in a uniform background in its place. Those points lie away from the array's Bragg planes, on HSE06's surface for the nearest of 0.5, 1, 2 or 3 carriers in the cell. An ordered array also slows an orbital just by mixing in the host's states that it folds nearby, as a random alloy wouldn't. So the slope is divided by that which the same mixture of up to 14 of the nearest would have in the rigid bands. The Fermi level and the edges keep the array's repulsion between those states, except among nearly level ones, whose mean is taken. The optical mass is ne²/ε₀ωp², with ωp unscreened, so a measured plasma edge lies lower by about √ε∞. It has no enhancement by phonons. None of these functionals has the carriers' dynamical screening, which narrows a real doped crystal's gap, and only the hybrid has part of their exchange. The absorption edge is the lowest vertical transition that the carriers don't block, whether or not it's allowed, with no excitons or band tails. The band that holds no carriers is taken to shift as its edge does. The array folds host states near the conduction edge onto each other, and the dopant's self-consistent potential mixes them. The scattering potential is the root-mean-square matrix element between those that first become nearly level, about 1.09 eV from the edge and 0.60 Å⁻¹ apart, times the cell's volume. Where a second band is nearly level at the same wavevector, the mean includes the element with it too, which may be zero by symmetry. In the Born approximation the rate of scattering between them goes as its square. It isn't a mobility, and says nothing of scattering between other states. It's left out where the dopant mixes them strongly with further levels. Levels are from the doped cell's valence edge, and their ranges are over the k-points that were run. The dopant's own are the states with over a quarter of their weight on it, within the energies that were looked at.", "known_error": "The masses missed our check against measured plasma energies: for 10 pairs of host and dopant, HSE06's median error was 32%, and the meta-GGAs' 19 to 34%. In HSE06, Mo in In₂O₃ got no mass, and counts as a miss. P in Ge was within 1%, Sn in In₂O₃ about 10% too light, C in GaAs 45% too heavy, and Nb in SrTiO₃ 65% too light. Two labs' masses for Al in ZnO themselves differ by a factor of 1.8. The rise of the absorption edge, or of the Fermi level over the valence edge, missed our check: for 10 donors in oxides and GaN, HSE06's was always above the measured one, by a median of 0.24 eV, or 82%, and the meta-GGAs' by 0.23 to 0.29 eV. It had the right order in 39 of the 41 pairs of one lab's samples that differ by over 0.05 eV. The gap's narrowing by carriers missed our check: for Si in β-Ga₂O₃ and Zn in GaAs, HSE06 gave only about 12% of that inferred from measurements, and the meta-GGAs about 5%. In our tests on F in ZnO and Al in Si, a cutoff of 620 eV with finer grids moved the meta-GGAs' change of gap, Fermi level and mass by at most 1%. For Al in 54 atoms of Si, a finer k-mesh moved HSE06's by 3%, 1% and under 1%. The array's shape matters. For 147 dopants in two shapes of cell, scaled to one concentration, r²SCAN's change of gap differed by a median of 0.012 eV (28% of it), and for one in ten by over 0.04 eV, or more than its own size. Between two shapes of cell, for 120 donors and acceptors in r²SCAN, the dopant's effect on the Fermi level differed by a median of 0.006 eV (2% of its depth), and for one in ten by over 0.04 eV (9%). Its effect on the mass differed by under 4% of the mass for nine in ten.", "r²SCAN, a meta-GGA": {"k_mesh": "3×3×3, through Γ", "spin": "It was run without spin.", "outcome": "Each dopant gives 2 free electrons to the host's conduction band, or 1.5×10²¹ cm⁻³.", "undoped_gap_eV": 1.746, "gap_change_eV": 0.035, "conduction_edge": {"shift_eV": -0.043, "weight_kept_percent": 99, "on_the_dopant_percent": 0.6}, "valence_edge": {"shift_eV": -0.078, "weight_kept_percent": 80, "on_the_dopant_percent": 0.1}, "free_electrons": {"with_the_dopant": {"fermi_level_above_the_conduction_edge_eV": 1.403, "fermi_level_above_the_valence_edge_eV": 3.183, "absorption_edge's_rise_eV": 1.457, "optical_mass_in_electron_masses": 0.498, "unscreened_plasma_energy_eV": 2.06}, "undoped_in_a_uniform_background": {"gap_change_eV": 0.0, "fermi_level_above_the_conduction_edge_eV": 1.423, "absorption_edge's_rise_eV": 1.442, "optical_mass_in_electron_masses": 0.495, "unscreened_plasma_energy_eV": 2.07}, "undoped_with_rigid_bands": {"fermi_level_above_the_conduction_edge_eV": 1.415, "absorption_edge's_rise_eV": 1.434, "optical_mass_in_electron_masses": 0.496, "optical_mass_by_axis": {"across c": 0.457, "along c": 0.598}, "unscreened_plasma_energy_eV": 2.06, "states_at_the_fermi_level_per_eV_cm3": 2.2e+21}}, "band_at_the_fermi_surface": {"slope_over_the_undoped_band's": 1.0, "with_only_the_seven_nearest_put_down_to_the_array": 1.0, "with_the_array's_own_slowing": 0.99, "weight_kept_percent": 99, "on_the_dopant_percent": 0.5, "on_the_replaced_atom_when_undoped_percent": 0.5}, "scattering_potential_for_electrons_eV_ang3": 16.0}, "TASK, a meta-GGA made for band gaps": {"k_mesh": "3×3×3, through Γ", "spin": "It was run without spin.", "outcome": "Each dopant gives 2 free electrons to the host's conduction band, or 1.5×10²¹ cm⁻³.", "undoped_gap_eV": 2.672, "gap_change_eV": -0.01, "conduction_edge": {"shift_eV": -0.092, "weight_kept_percent": 99, "on_the_dopant_percent": 0.5}, "valence_edge": {"shift_eV": -0.082, "weight_kept_percent": 80, "on_the_dopant_percent": 0.1}, "free_electrons": {"with_the_dopant": {"fermi_level_above_the_conduction_edge_eV": 1.323, "fermi_level_above_the_valence_edge_eV": 3.985, "absorption_edge's_rise_eV": 1.339, "optical_mass_in_electron_masses": 0.506, "unscreened_plasma_energy_eV": 2.04}, "undoped_in_a_uniform_background": {"gap_change_eV": -0.039, "fermi_level_above_the_conduction_edge_eV": 1.341, "absorption_edge's_rise_eV": 1.328, "optical_mass_in_electron_masses": 0.501, "unscreened_plasma_energy_eV": 2.05}, "undoped_with_rigid_bands": {"fermi_level_above_the_conduction_edge_eV": 1.326, "absorption_edge's_rise_eV": 1.352, "optical_mass_in_electron_masses": 0.505, "optical_mass_by_axis": {"across c": 0.455, "along c": 0.647}, "unscreened_plasma_energy_eV": 2.05, "states_at_the_fermi_level_per_eV_cm3": 2.2e+21}}, "band_at_the_fermi_surface": {"slope_over_the_undoped_band's": 1.0, "with_only_the_seven_nearest_put_down_to_the_array": 1.0, "with_the_array's_own_slowing": 0.99, "weight_kept_percent": 99, "on_the_dopant_percent": 0.5, "on_the_replaced_atom_when_undoped_percent": 0.5}, "scattering_potential_for_electrons_eV_ang3": 23.0, "dopant's_own_levels": [{"shell": "d", "lies": "in the conduction band", "mean_eV": 6.01, "range_eV": [5.91, 6.31], "filled_percent": 0, "on_the_dopant_percent": 42}], "energies_looked_at_eV": [-1.1, 6.2]}, "LAK, a meta-GGA made for gaps and bonding": {"k_mesh": "3×3×3, through Γ", "spin": "It was run without spin.", "outcome": "Each dopant gives 2 free electrons to the host's conduction band, or 1.5×10²¹ cm⁻³.", "undoped_gap_eV": 1.978, "gap_change_eV": 0.048, "conduction_edge": {"shift_eV": -0.03, "weight_kept_percent": 99, "on_the_dopant_percent": 0.6}, "valence_edge": {"shift_eV": -0.078, "weight_kept_percent": 80, "on_the_dopant_percent": 0.1}, "free_electrons": {"with_the_dopant": {"fermi_level_above_the_conduction_edge_eV": 1.373, "fermi_level_above_the_valence_edge_eV": 3.398, "absorption_edge's_rise_eV": 1.439, "optical_mass_in_electron_masses": 0.497, "unscreened_plasma_energy_eV": 2.06}, "undoped_in_a_uniform_background": {"gap_change_eV": 0.02, "fermi_level_above_the_conduction_edge_eV": 1.39, "absorption_edge's_rise_eV": 1.43, "optical_mass_in_electron_masses": 0.494, "unscreened_plasma_energy_eV": 2.07}, "undoped_with_rigid_bands": {"fermi_level_above_the_conduction_edge_eV": 1.387, "absorption_edge's_rise_eV": 1.406, "optical_mass_in_electron_masses": 0.495, "optical_mass_by_axis": {"across c": 0.456, "along c": 0.596}, "unscreened_plasma_energy_eV": 2.07, "states_at_the_fermi_level_per_eV_cm3": 2.2e+21}}, "band_at_the_fermi_surface": {"slope_over_the_undoped_band's": 1.0, "with_only_the_seven_nearest_put_down_to_the_array": 1.0, "with_the_array's_own_slowing": 0.99, "weight_kept_percent": 99, "on_the_dopant_percent": 0.5, "mostly_in_its_shell": "s", "on_the_replaced_atom_when_undoped_percent": 0.5}, "scattering_potential_for_electrons_eV_ang3": 20.0, "dopant's_own_levels": [{"shell": "d", "lies": "in the conduction band", "mean_eV": 5.49, "range_eV": [5.37, 5.73], "filled_percent": 0, "on_the_dopant_percent": 41}], "energies_looked_at_eV": [-1.2, 5.5]}, "no_result": {"HSE06": "It wasn't run in this cell."}, "agreement": "The methods agree on the number of free carriers. At the undoped lattice the gap widens in r²SCAN and LAK, and changes by no more than 0.01 eV in TASK. Against the rigid bands', the optical mass changes by no more than 8% in r²SCAN, TASK and LAK."}, "run_times": ["PBEsol relaxation of a doped cell in VASP, 12 runs (28 to 63 atoms): 100 to 840 s each on 8 vCPUs (AMD EPYC, Intel Xeon).", "r²SCAN relaxation of a doped cell in VASP, 7 runs (63 to 112 atoms): 1,372 to 5,337 s each on 32 vCPUs (AMD EPYC, Intel Xeon).", "r²SCAN relaxation of a doped cell in VASP, 3 runs (28 atoms): 634 to 1,926 s each on 16 vCPUs (AMD EPYC).", "r²SCAN bands of the doped cell in VASP (112 atoms): 2,006 s on 32 vCPUs (AMD EPYC).", "r²SCAN bands of the undoped cell in VASP (112 atoms): 1,298 s on 32 vCPUs (AMD EPYC).", "r²SCAN bands of the undoped cell with carriers in a uniform background in VASP (112 atoms): 1,754 s on 32 vCPUs (AMD EPYC).", "TASK bands of the doped cell in VASP (112 atoms): 12,260 s on 32 vCPUs (AMD EPYC).", "TASK bands of the undoped cell in VASP (112 atoms): 2,942 s on 32 vCPUs (AMD EPYC).", "TASK bands of the undoped cell with carriers in a uniform background in VASP (112 atoms): 4,669 s on 32 vCPUs (AMD EPYC).", "LAK bands of the doped cell in VASP (112 atoms): 1,623 s on 32 vCPUs (AMD EPYC).", "LAK bands of the undoped cell in VASP (112 atoms): 1,909 s on 32 vCPUs (AMD EPYC).", "LAK bands of the undoped cell with carriers in a uniform background in VASP (112 atoms): 1,842 s on 32 vCPUs (AMD EPYC).", "r²SCAN stress of the doped cell in VASP (112 atoms): 3,649 s on 32 vCPUs (Intel Xeon).", "r²SCAN stress of the undoped cell in VASP (112 atoms): 1,818 s on 32 vCPUs (AMD EPYC)."]}